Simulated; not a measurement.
{"formula": "ZnAl2Te4", "space_group": "I-4", "property": "self-trapping of a carrier as a small polaron", "of": {"carrier": "electron"}, "method": {"name": "r²SCAN+rVV10 supercell at one k-point, searched from several distortions in PBEsol, with the carrier's self-interaction avoided by taking its energy from an orbital of the distorted, neutral cell and its forces from a run with a twentieth of it", "program": "VASP 6.6.1, with our DFT code for the permittivities", "known_error": "In 34 cases in oxides and halides, of which only three were free holes, it agreed with measurement on whether a carrier traps itself."}, "notes": ["A starting distortion around a single atom was calculated for Zn and Al, and for no other element.", "The values leave out spin–orbit coupling.", "The remaining notes are on the crystal's structure and ground state.", "The gap in r²SCAN+rVV10 is typically 20 to 30% too narrow, by our tests.", "With spin–orbit coupling a gap in r²SCAN+rVV10 is usually too narrow, so it needn't be nearer the real one than the gap without."], "structure": {"cell": {"a": 6, "c": 11.829}, "sites": [["Zn", "2a", 0, 0, 0], ["Al", "2b", 0, 0, 0.5], ["Al", "2c", 0, 0.5, 0.25], ["Te", "8g", 0.2349, 0.2617, 0.6328]], "relaxed_in": "r²SCAN+rVV10", "starting_structure": "a calculated one from the Materials Project"}, "values": {"trapping_energy_eV": 0.0}, "ground_state": {"method": "r²SCAN+rVV10", "program": "our DFT code", "energy_above_hull_meV_per_atom": 0, "magnetic_order": "none"}, "notes_on_the_results": {"notes": ["The supercell has 56 atoms, and its images lie 12.0 Å apart. In that cell, at one mean-value k-point, away from Γ, VASP relaxed three starting distortions with PBEsol, in which none bound the electron, and then the likeliest of them with r²SCAN+rVV10. In r²SCAN+rVV10, at that k-point, the undistorted cell's lowest empty orbital is 45% on Te, 29% on Zn and 25% on Al, counting only what lies within spheres about the atoms, which would miss much of it if it is s-like.", "No self-trapped electron was found. From the likeliest starting structure it spread too far to count as localised in both functionals, even when the forces that it exerts on the atoms were artificially increased. So the trapping energy is given as 0. A large polaron, wider than the cell, isn't ruled out."]}, "run_times": {"this_property": ["Our DFT code, r²SCAN single point, 2 runs (7 atoms): 8 s (4×4×4 k-mesh) and 13 s (200 k-points) on 4 vCPUs (AMD EPYC).", "Our DFT code, r²SCAN single point with band energies, 2 runs (7 atoms, 4×4×4 k-mesh): 14 s (bands at 41 k-points) and 15 s (bands at 62 k-points) on 4 vCPUs (AMD EPYC).", "Our DFT code, r²SCAN DFPT Γ-point phonons, permittivity and Born charges with their ground state (7 atoms, 75 k-points, 7×7×7 k-mesh for the density and further k-points of its own for the field's response): 44 s on 16 vCPUs (AMD EPYC)."]}}